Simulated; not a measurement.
{"series": "Joins of Ta(110) and Ru(0001)", "what_changes": "the share of the two first planes' atoms that have changed places", "about": "These values are gathered from the members' own records, and the series may have further members that aren't given here. A pair of members is compared in the methods that have both. The methods disagree on it if two put it in opposite orders, each by more than any stated margin, and it's otherwise too close to tell if one is within that margin. Signs are counted likewise. A percentage is null where the mean size is within the margin. Agreement between methods doesn't show that they're right.", "quantities": [{"quantity": "the specific resistance at 300 K, in fΩ m²", "methods_and_checks": ["Landauer transmission at zero bias between perfect leads, by plane-wave DFT, with every method on one structure. The value is 1/G − (1/G₁ + 1/G₂)/2, where G₁ and G₂ are the ballistic conductances of the two leads alone. This method missed its lab check. On sharp joins of 27 pairs of elemental metals, the main method differed from the resistances measured in cold, mostly sputtered multilayers by a factor of 1.8 on average, with 16 too high, and several off by over threefold. A magnet counted by a quarter of the sum of its two spins' resistances. Without the 4 pairs that mix most in those samples the mean factor was 1.6. Where two pairs' measurements differ by over 75%, it ordered them rightly 83% of the time. Through a layer of h-BN it was many orders of magnitude under the one measurement, whose transferred sheet may not have been in clean contact. We found no usable measurement for a conducting liner, a residue or a compound's join."], "members": [{"member": "none", "note": "9:11 cells of Ta:Ru, with their closest rows 5° apart and strains of up to 0.1%.", "r²SCAN": 0.757, "PBEsol": 0.729, "LAK": 0.804, "PBEsol+SOC": 0.739}, {"member": "about 25%", "note": "9:11 cells of Ta:Ru, with their closest rows 5° apart and strains of up to 0.1%. Other samples, in r²SCAN: 0.694 (0.16 J/m² higher) and 0.844 (0.23 J/m² higher).", "r²SCAN": 0.852, "PBEsol": 0.818, "LAK": 0.912, "PBEsol+SOC": 0.831}, {"member": "about 50%", "note": "9:11 cells of Ta:Ru, with their closest rows 5° apart and strains of up to 0.1%. In r²SCAN and LAK: a crystal's potential in the slab strays from its bulk's by over 0.15 eV somewhere, so the slab may be too short. Other samples, in r²SCAN: 1.04 (0.03 J/m² higher) and 1.04 (0.04 J/m² higher).", "r²SCAN": 0.987, "PBEsol": 0.946, "LAK": 1.06, "PBEsol+SOC": 0.956}], "agreement": {"margin": 0.02, "all methods": {"on_each_member's_sign": {"agree": 3, "disagree": 0}, "on_each_pair's_order": {"agree": 3, "disagree": 0}}, "PBEsol against r²SCAN": {"on_each_member's_sign": {"agree": 3, "disagree": 0}, "on_each_pair's_order": {"agree": 3, "disagree": 0}, "mean_difference": -0.0343, "mean_absolute_difference_as_percent_of_the_mean_size": 4.0, "mean_absolute_difference_in_changes_between_members_as_percent_of_their_mean_size": 5.7}, "LAK against r²SCAN": {"on_each_member's_sign": {"agree": 3, "disagree": 0}, "on_each_pair's_order": {"agree": 3, "disagree": 0}, "mean_difference": 0.06, "mean_absolute_difference_as_percent_of_the_mean_size": 6.9, "mean_absolute_difference_in_changes_between_members_as_percent_of_their_mean_size": 11.3}, "PBEsol+SOC against r²SCAN": {"on_each_member's_sign": {"agree": 3, "disagree": 0}, "on_each_pair's_order": {"agree": 3, "disagree": 0}, "mean_difference": -0.0233, "mean_absolute_difference_as_percent_of_the_mean_size": 2.7, "mean_absolute_difference_in_changes_between_members_as_percent_of_their_mean_size": 5.7}}}, {"quantity": "the work of adhesion (the least, where several interfaces were parted), in J/m²", "methods_and_checks": ["Plane-wave DFT, at 0 K, with the other methods as single points. Works of adhesion missed our lab check, on 12 similar pairs, nearly all with Cu. Clean cells at 0 K differed from the measurements, most of which were made hot, by 99% of their size on average (10 too high)."], "members": [{"member": "none", "note": "9:11 cells of Ta:Ru, with their closest rows 5° apart and strains of up to 0.1%.", "r²SCAN": 5.36, "PBEsol": 5.49, "RPBE": 4.59}, {"member": "about 25%", "note": "9:11 cells of Ta:Ru, with their closest rows 5° apart and strains of up to 0.1%.", "r²SCAN": 5.88, "PBEsol": 5.94, "RPBE": 5.05}, {"member": "about 50%", "note": "9:11 cells of Ta:Ru, with their closest rows 5° apart and strains of up to 0.1%.", "r²SCAN": 5.89, "PBEsol": 5.91, "RPBE": 5.05}], "agreement": {"margin": 0.05, "all methods": {"on_each_member's_sign": {"agree": 3, "disagree": 0}, "on_each_pair's_order": {"agree": 2, "disagree": 0, "too_close_to_tell": 1}}, "PBEsol against r²SCAN": {"on_each_member's_sign": {"agree": 3, "disagree": 0}, "on_each_pair's_order": {"agree": 2, "disagree": 0, "too_close_to_tell": 1}, "mean_difference": 0.07, "mean_absolute_difference_as_percent_of_the_mean_size": 1.2, "mean_absolute_difference_in_changes_between_members_as_percent_of_their_mean_size": 20.8}, "RPBE against r²SCAN": {"on_each_member's_sign": {"agree": 3, "disagree": 0}, "on_each_pair's_order": {"agree": 2, "disagree": 0, "too_close_to_tell": 1}, "mean_difference": -0.813, "mean_absolute_difference_as_percent_of_the_mean_size": 14.2, "mean_absolute_difference_in_changes_between_members_as_percent_of_their_mean_size": 13.2}}}]}